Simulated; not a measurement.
{"formula": "LiPdIrF6", "space_group": "P-31c", "property": "altermagnetism and spin splitting", "method": {"name": "r²SCAN", "program": "dft", "known_error": "Its classing of a given order agreed with a second analysis for all 137 antiferromagnets in our tests, and r²SCAN overstated the largest splitting by 40% in the one metal that we set against photoemission (Yang et al., arXiv:2405.12575)."}, "notes": ["In the calculated order, spins are opposed in all of the Pd–Pd pairs at 4.66 Å and in none at 5.18 Å. The real crystal's pattern can be another.", "The remaining notes are on the crystal's structure and ground state.", "With spin–orbit coupling a gap in r²SCAN is usually too narrow, so it needn't be nearer the real one than the gap without.", "r²SCAN can choose the wrong magnetic order, or give one to a crystal that really has none."], "caution": "The crystal's structure or ground state is in some doubt; see the notes after the results.", "structure": {"cell": {"a": 5.178, "c": 9.323}, "sites": [["Li", "2c", "1/3", "2/3", 0.25], ["Pd", "2b", 0, 0, 0], ["Ir", "2d", "2/3", "1/3", 0.25], ["F", "12i", -0.0002, 0.3491, 0.6346]], "relaxed_in": "r²SCAN", "starting_structure": "a calculated one from the Alexandria database"}, "values": {"is_altermagnet": true, "largest_spin_moment_within_a_sphere_μB": 1.35, "wave_type": "g", "mean_splitting_in_the_top_1_eV_of_filled_states_eV": 0.011, "mean_splitting_in_the_bottom_1_eV_of_empty_states_eV": 0.004, "largest_splitting_in_those_filled_states_eV": 0.093, "is_clearly_below_other_sorts_of_order": true, "best_other_order_less_best_altermagnet_meV_per_magnetic_atom": 6.6}, "ground_state": {"method": "r²SCAN", "program": "dft", "energy_above_hull_meV_per_atom": 16, "magnetic_order": "antiferromagnetic"}, "notes_on_the_results": {"notes": ["It is an altermagnet, of g-wave type. No translation or inversion takes one spin's atoms to the other's, but a twofold rotation does. So the two spins' bands are split, with a sign that changes across four surfaces through Γ. Of the orders that were searched, the best that isn't an altermagnet lies 6.6 meV per Pd higher. That compares the best order of each sort on the structure and k-points of the search's rougher runs, and so leaves out what each gains by relaxing. An order that alternates from cell to cell is no altermagnet. For each of the 3 distinct ways to double the cell, the one that is most like this order was also run, with no atom moved from this order's own relaxed structure. The lowest of those, which alternates across the (001) planes, lies 9.6 meV per Pd higher. The energy that is given for the best other order counts the lowest of the doubled cells too.", "The splittings leave out spin–orbit coupling, and are between each band and the same band of the other spin at its k-point. A mean splitting is over a mesh of 1,009 k-points that is skewed to keep off the planes where symmetry allows no splitting. The largest splitting found in the top 1 eV of the filled states is 0.093 eV, between −0.40 and −0.30 eV from the valence top, at a point near k = (0.25, 0.01, 0.32). Bands are paired in order of energy, which understates a splitting where they cross. Here k is in the reciprocal axes of the conventional cell.", "The remaining notes are on the crystal's structure and ground state.", "Without a U, the gap in r²SCAN of a compound with moments on an open d shell can be several times too narrow."]}, "run_times": {"this_property": ["r²SCAN single point with band energies (18 atoms, 196 k-points, bands at 504 k-points, spin-polarised): 61 s on 16 vCPUs (Intel Xeon).", "r²SCAN single point, 4 runs (spin-polarised): from 14 s (18 atoms, 144 k-points) to 57 s (36 atoms, 72 k-points) on 16 vCPUs (Intel Xeon), summing to 2.2 min.", "Together these used 52 vCPU-minutes."]}}